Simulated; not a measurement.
{"step": "CH3C(CH)(CH3)NH2* → CH3C(C)(CH3)NH2* + H*", "face": "Ru(0001)", "about": "Part of a network of reactions for the thermal atomic layer deposition of Ru on itself. The slab was cut from the crystal at rev-vdW-DF2's lattice (a = 2.711, c = 4.276 Å), and is 6.4 Å thick, with its lowest 50% of atoms held. In rev-vdW-DF2's tests of this slab with Cl, CO and an adatom, a finer k-mesh than the energies' moved an energy of adsorption by up to 0.01 eV (0.5%), a wider cell (where the site was the same) by 0.01 eV (0.6%), and more held layers by 0.07 eV (3.3%), where the percentages are of those energies' mean size.", "method": "Plane-wave PAW DFT in our DFT code. rev-vdW-DF2 made the structures and vibrations, from starts that learned potentials proposed, and r²SCAN+rVV10, optB88-vdW and RPBE are single points on those structures. optB88-vdW is close kin to rev-vdW-DF2, so their agreement shows little, and RPBE has no dispersion, so it binds large fragments too weakly. A star marks what is adsorbed. Each fragment is alone in its cell on a clean face, where a film that grows is crowded and rough. Energies are electronic, with no zero-point energy unless they say so. The slab is Ru64, with its lowest 32 atoms held, in a cell of 1.02 nm² by 25 Å, with a dipole correction. Its k-mesh is 2×2 shifted for structures and 3×3 shifted for energies, which are extrapolated from a Gaussian smearing of 0.2 eV. Each energy had a search for lower electronic states. rev-vdW-DF2's also tested for a magnet, and the other methods have spin only where it found one. Wavenumbers are with the slab held still, so by the reduced mass the stretch of a bond to one of its atoms is too low, by up to about half where that atom is much the lighter. Reactants and products are each at their lowest found, and apart, from runs that aren't among those timed here. Atoms count as bonded within 1.22 times the sum of their covalent radii plus 0.1 Å, and hollows of different stacking aren't told apart.", "search": "The learned potential PET-MAD began 18 scans and 40 guesses with the bonds half made, and refined the lowest, which it also tried at 24 other places. Another learned potential climbed from 32 copies of the lowest tops. DFT tried 3 of the lowest paths, and a lower one may exist. Moves between sites and conformers are taken to be faster than the step. One calculator jumped between all these structures, which is the likely cause of any warning on its trajectory's energy.", "known_errors": ["Against 15 barriers of small molecules on Ru, Rh, Ir and NiAl, derived from measurements (three are those of functionals that match molecular beams, one of them RPBE), the mean absolute error was 0.41 eV (46% of the mean size) in rev-vdW-DF2, 0.50 (55%) in r²SCAN+rVV10, 0.35 (39%) in optB88-vdW and 0.16 (18%) in RPBE. On average rev-vdW-DF2 put the 7 from the gas 0.56 eV (77%) too low, the 5 splittings on the surface 0.29 eV (31%) too low and the 3 recombinations 0.28 eV (22%) too high. In rev-vdW-DF2, 29 differences between them of over 0.2 eV (0.87 on average) were 58% off, and 86% had the right sign. So rev-vdW-DF2 missed our pass mark (0.2 eV and 25%, with differences under 50% off and 85% right in sign). RPBE met it. Trends between faces are barely tested. No measured case had a halogen, a precursor or a large ligand, or was on Mo or a silicide.", "A random 162 steps were searched again on PET-MAD alone, about three times as hard and from another seed. In rev-vdW-DF2 its top was over 0.1 eV lower (about 14% of a typical barrier) in 24, and that much higher in 11. Only 10 of the lower ones were converged saddles that lead to the products, and those were at most 0.5 eV lower.", "As a test of the program alone, VASP made r²SCAN+rVV10 single points on the same structures for 1099 steps of smaller fragments without spin. Its barriers differed from our DFT code's by a mean 0.004 eV (0.6% of their mean size), and by at most 0.03."], "outcome": "The top is a saddle that was converged on DFT's forces, with a negative curvature along its mode. DFT relaxations from its two sides gave the structures before and after it. Those could stop at 0.05 eV/Å, so either may be a shelf and no true minimum.", "top_above_the_reactants_eV": {"rev-vdW-DF2": 0.24, "r²SCAN+rVV10": 0.22, "optB88-vdW": 0.27, "RPBE": 0.29, "range": "0.07 eV, 27% of their mean size (0.05 eV without RPBE)"}, "reaction_energy_eV": {"rev-vdW-DF2": -0.56, "r²SCAN+rVV10": -0.64, "optB88-vdW": -0.51, "RPBE": -0.52, "range": "0.13 eV, 23% of their mean size (0.13 eV without RPBE)", "signs": "agree"}, "rates": {"about": "By transition-state theory, at kT/h over the highest in free energy of the top and the two sides, with no tunnelling, diffusion or count of equivalent paths. Where two fragments meet, a constant is per site, and is to be multiplied by both coverages. The adsorbate's atoms vibrate harmonically on a rigid slab, with imaginary modes and those under 50 cm⁻¹ raised to that, which understates the entropy of what is loosely bound.", "°C": [200, 300, 400], "forward": {"rev-vdW-DF2_zero_point_change_to_the_top_eV": -0.11, "rev-vdW-DF2_prefactor_over_the_top_at_300_°C_per_s": "5.9e+12", "log10_rate_constant_per_s": {"rev-vdW-DF2": [11.4, 11.7, 11.9], "r²SCAN+rVV10": [11.5, 11.8, 12.0], "optB88-vdW": [11.0, 11.4, 11.7], "RPBE": [10.8, 11.2, 11.5], "range": [0.7, 0.6, 0.5], "range_without_RPBE": [0.5, 0.4, 0.3]}}, "backward": {"rev-vdW-DF2_zero_point_change_to_the_top_eV": -0.03, "rev-vdW-DF2_prefactor_over_the_top_at_300_°C_per_s": "9.6e+12", "log10_rate_constant_per_s": {"rev-vdW-DF2": [4.7, 6.2, 7.3], "r²SCAN+rVV10": [4.0, 5.7, 6.8], "optB88-vdW": [5.0, 6.4, 7.4], "RPBE": [4.6, 6.1, 7.2], "range": [1.0, 0.7, 0.6], "range_without_RPBE": [1.0, 0.7, 0.6]}}}, "in_rev-vdW-DF2": {"apart": {"CH3C(CH)(CH3)NH2*": "C to 3 Ru; N to 1 Ru", "CH3C(C)(CH3)NH2*": "C to 3 Ru; N to 1 Ru", "H*": "H to 3 Ru"}, "along_the_path": {"before": {"eV_against_the_top_on_the_structures_mesh": -0.25, "parting_C1–H2_Å": 1.16, "bonded": "C to 3 Ru; H to 1 Ru; N to 1 Ru"}, "top": {"eV_against_the_top_on_the_structures_mesh": 0.0, "parting_C1–H2_Å": 1.58, "bonded": "C to 3 Ru; H to 1 Ru; N to 1 Ru"}, "after": {"eV_against_the_top_on_the_structures_mesh": -0.57, "parting_C1–H2_Å": 3.33, "bonded": "C to 3 Ru; H to 3 Ru; N to 1 Ru"}}, "at_the_top": {"bonds_to_the_slab_Å": {"C1–Ru(s)": [2.02, 2.03, 2.09], "H2–Ru(s)": [1.68], "N12–Ru(s)": [2.27]}, "own_bonds_Å": {"C1–C3": 1.54, "C3–C4": 1.53, "C3–C8": 1.53, "C3–N12": 1.54}, "bader_charge_e": -0.39, "bader_charges_e": {"C1": -0.48, "C3": 0.3, "C4": 0.01, "C8": 0.01, "N12": -0.95}, "work_function_eV": {"clean": 5.3, "with_it": 4.15}, "d_band_centre_of_the_bonded_atoms_when_clean_eV": -1.46, "largest_move_of_a_slab_atom_Å": 0.13, "wavenumbers_cm-1": "762i 75 98 131 231 233 244 264 327 373 395 415 505 542 558 600 746 855 911 949 979 998 1037 1127 1171 1248 1341 1363 1418 1427 1437 1445 1555 1823 2924 2928 2995 2998 3012 3016 3332 3411", "structure_Å": "C1 0.00 0.00 1.28; H2 -1.30 -0.74 1.79; C3 0.65 0.38 2.63; C4 -0.25 1.32 3.44; H5 0.22 1.55 4.41; H6 -0.43 2.26 2.89; H7 -1.22 0.85 3.63; C8 1.00 -0.87 3.46; H9 1.70 -1.51 2.91; H10 0.09 -1.45 3.65; H11 1.44 -0.57 4.42; N12 1.95 1.11 2.27; H13 1.94 2.05 2.69; H14 2.75 0.61 2.67; Ru(s) -1.52 -0.87 0.13; Ru(s) -0.20 1.57 0.01; Ru(s) 1.25 -0.96 0.01; Ru(s) 2.50 1.44 0.09"}}, "run_times": ["a search for a fragment's poses with the learned potential PET-MAD (78 atoms): 506 s on 16 vCPUs (AMD EPYC).", "a search for a step's saddles with the learned potential PET-MAD (78 atoms): 560 s on 16 vCPUs (AMD EPYC).", "rev-vdW-DF2 search for a saddle and its ends in our DFT code, with the learned potential PET-MAD choosing the steps, 2 runs (78 atoms): 373 to 542 s each on 16 vCPUs (AMD EPYC).", "rev-vdW-DF2 relaxation of a slab in our DFT code (64 atoms): 29 s on 16 vCPUs (AMD EPYC).", "rev-vdW-DF2 single point on a slab in our DFT code, with a search for lower electronic states, 3 runs (64 to 78 atoms): 18 to 319 s each on 16 vCPUs (AMD EPYC).", "r²SCAN+rVV10 single point on a slab in our DFT code, with a search for lower electronic states, 2 runs (64 to 78 atoms): 115 to 158 s each on 16 vCPUs (AMD EPYC).", "optB88-vdW single point on a slab in our DFT code, with a search for lower electronic states, 2 runs (64 to 78 atoms): 35 to 77 s each on 16 vCPUs (AMD EPYC).", "RPBE single point on a slab in our DFT code, with a search for lower electronic states, 2 runs (64 to 78 atoms): 31 to 61 s each on 16 vCPUs (AMD EPYC).", "searches for saddles and their ends with a learned potential, and not DFT (78 atoms): 14 s on one shared H100.", "rev-vdW-DF2 force constants of an adsorbate by finite differences in our DFT code, 3 runs (78 atoms): 524 to 603 s each on 16 vCPUs (AMD EPYC)."]}